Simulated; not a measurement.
{"formula": "LiCu2MnCl6", "space_group": "C2/c", "property": "electric field gradients and quadrupole couplings", "method": {"name": "r²SCAN+U (U = 1.7 eV on Mn)", "program": "dft", "known_error": "In our tests on 74 crystals, none a known magnet or with a U, 83 quadrupole couplings lay typically 10% from the measured ones, but small ones can be far off, and in four salts with nearly degenerate d orbitals Fe's Mössbauer splittings were mostly 1.6 to 3 times too large."}, "notes": ["The gradients are for atoms at rest. Vzz is the tensor's principal value of largest size. A coupling is the size of eQVzz/h, for the isotope's tabulated quadrupole moment Q (Stone, IAEA, INDC(NDS)-0833, 2021). A site's number counts its element's sites in the structure's order.", "The gradients are those of the magnetic state, whose order, uneven filling of the orbitals or slight distortion can give a site a gradient or an asymmetry that the structure's symmetry forbids. Where it makes a site's atoms differ, the largest is given. An NQR line leaves out the hyperfine field of that order, which would split it.", "The remaining notes are on the crystal's structure and ground state.", "r²SCAN binds monovalent Cu in halides too weakly against divalent Cu and the metal, by 0.3 to 0.5 eV for each Cu atom in our tests against measurement. So it makes the real CuCl, CuBr and CuI unstable, and halides with less Cu too stable.", "r²SCAN+U can choose the wrong magnetic order, or give one to a crystal that really has none."], "caution": "Some of these results are doubtful; see the notes after them.", "structure": {"cell": {"a": 12.041, "b": 11.309, "c": 6.321, "beta": 102.02}, "sites": [["Li", "4e", 0, 0.2415, 0.25], ["Cu", "8f", 0.1682, 0.0844, 0.7908], ["Mn", "4e", 0, 0.5915, 0.25], ["Cl", "8f", 0.1186, 0.4195, 0.132], ["Cl", "8f", 0.1233, 0.2577, 0.6225], ["Cl", "8f", 0.1269, 0.0886, 0.1207]], "relaxed_in": "r²SCAN+U (U = 1.7 eV on Mn)", "starting_structure": "a calculated one from the Alexandria database"}, "values": {"sites": {"Li": {"Vzz_1e21_V_per_m2": -0.05, "asymmetry": 0.23, "isotope": "7Li", "quadrupole_coupling_size_MHz": 0.049, "highest_NQR_line_MHz": 0.025}, "Cu": {"Vzz_1e21_V_per_m2": -9.4, "asymmetry": 0.51, "Vzz_axis": "at 60° to its shortest bond (to Cl)", "isotope": "63Cu", "quadrupole_coupling_size_MHz": 50.0, "highest_NQR_line_MHz": 26.1}, "Mn": {"Vzz_1e21_V_per_m2": 0.32, "asymmetry": 0.15, "isotope": "55Mn", "quadrupole_coupling_size_MHz": 2.58, "highest_NQR_line_MHz": 0.771}, "Cl1": {"Vzz_1e21_V_per_m2": -5.33, "asymmetry": 0.78, "isotope": "35Cl", "quadrupole_coupling_size_MHz": 10.5, "highest_NQR_line_MHz": 5.78}, "Cl2": {"Vzz_1e21_V_per_m2": 9.84, "asymmetry": 0.75, "isotope": "35Cl", "quadrupole_coupling_size_MHz": 19.4, "highest_NQR_line_MHz": 10.6}, "Cl3": {"Vzz_1e21_V_per_m2": -12.8, "asymmetry": 0.88, "isotope": "35Cl", "quadrupole_coupling_size_MHz": 25.4, "highest_NQR_line_MHz": 14.2}}}, "ground_state": {"method": "r²SCAN+U", "program": "dft", "energy_above_hull_meV_per_atom": 29, "magnetic_order": "ferrimagnetic", "kind_of_order_is_decided_in_this_method": false}, "notes_on_the_results": {"notes": ["By Löwdin's projections, Cu's d orbitals hold 9.60 electrons, and dxy + dx²−y² − (dxz + dyz)/2 − dz² is −0.31, with z along the axis of Vzz. These counts move charge from anions to cations, so they compare only between sites with like neighbours, and to about 0.03 electron. A positive imbalance makes Vzz more positive, but uneven p orbitals, which aren't counted, often outweigh it.", "At Li, Mn, Cl1, Cl2 and Cl3, a coarser mesh of k-points may change the gradient by up to a quarter, or by 0.04 × 10²¹ V/m² where it is small.", "Where the asymmetry is near 1, Vzz's sign and axis say little.", "The remaining notes are on the crystal's structure and ground state.", "The magnetic order is undecided, since the lowest states are too close to rank with confidence.", "The electrons with a U may settle in several states, and this is the lowest that a search found in this cell.", "The crystal comes out as a metal with its U, which suits insulators: a U favours moments, and an order of charges or orbitals that would open a gap can be missed."]}, "run_times": {"this_property": ["r²SCAN+U single point with electric field gradients, 2 runs (20 atoms, spin-polarised): 2.1 min (224 k-points) and 7.1 min (480 k-points) on 16 vCPUs (Intel Xeon).", "r²SCAN+U single point (20 atoms, 224 k-points, spin-polarised): 3.7 min on 16 vCPUs (Intel Xeon).", "Together these used 3.4 vCPU-hours."]}}